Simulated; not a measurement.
{"formula": "C14H14I2N2O2Pt", "space_group": "P2_1/c", "property": "Bader charges", "method": {"name": "r²SCAN+rVV10, with Bader's analysis of the density", "program": "our DFT code", "known_error": "In our tests on over 100 crystals, our DFT code's and VASP's mean charges of an element differed by 0.01 e in the median, and by about 0.3 e at most, in perchlorates, where our DFT code's match a calculation with all the electrons."}, "notes": ["Sites are numbered by element in the order of the structure's list, and are given only where an element's atoms differ by 0.05 e or more.", "A Bader charge is not an oxidation state: in a salt it's usually smaller, and in an alloy it also counts how the atoms share the space.", "Our own script averages the atoms' charges, and gives any maximum of the density on a bond between two like atoms of a non-metal or metalloid to those atoms.", "The values leave out spin–orbit coupling.", "The remaining notes are on the crystal's structure and ground state.", "With spin–orbit coupling a gap in r²SCAN+rVV10 is usually too narrow, so it needn't be nearer the real one than the gap without."], "caution": "The crystal's structure or ground state is in some doubt; see the notes after the results.", "structure": {"cell": {"a": 4.455, "b": 16.253, "c": 11.326, "beta": 101.33}, "sites": [["N", "4e", 0.0242, 0.1164, 0.0635], ["H", "4e", 0.0042, 0.1595, 0.6725], ["H", "4e", -0.0844, 0.0939, 0.4464], ["H", "4e", 0.2083, 0.0679, 0.5684], ["H", "4e", 0.2256, 0.7278, 0.2257], ["H", "4e", 0.2079, 0.5846, 0.3023], ["H", "4e", 0.258, 0.1582, 0.9343], ["H", "4e", 0.2695, 0.0538, 0.4184], ["Pt", "2a", 0, 0, 0], ["C", "4e", 0.014, 0.2224, 0.642], ["C", "4e", 0.1055, 0.6354, 0.3419], ["C", "4e", 0.1137, 0.7152, 0.3005], ["C", "4e", 0.1544, 0.1761, 0.0093], ["C", "4e", 0.1523, 0.2422, 0.5457], ["C", "4e", 0.1646, 0.0929, 0.477], ["C", "4e", 0.2849, 0.1789, 0.4756], ["O", "4e", 0.4756, 0.1982, 0.4166], ["I", "4e", 0.3565, 0.5512, 0.6983]], "relaxed_in": "r²SCAN+rVV10", "starting_structure": "a measured one from the Crystallography Open Database"}, "values": {"mean_charges_e": {"N": -1.28, "H": 0.09, "Pt": 0.42, "C": 0.28, "O": -1.19, "I": -0.34}, "charges_of_unlike_sites_e": {"H1": 0.1, "H2": 0.07, "H3": 0.05, "H4": 0.12, "H5": 0.12, "H6": 0.14, "H7": 0.06, "C1": -0.02, "C2": 0.48, "C3": 0.0, "C4": 0.52, "C5": -0.01, "C6": -0.08, "C7": 1.04}, "mean_basin_volumes_Å3": {"N": 11.7, "H": 6.2, "Pt": 22.7, "C": 9.8, "O": 18.5, "I": 46.6}}, "ground_state": {"method": "r²SCAN+rVV10", "program": "our DFT code", "energy_above_hull_meV_per_atom": 219, "magnetic_order": "none"}, "notes_on_the_results": {"notes": ["The remaining notes are on the crystal's structure and ground state.", "Its volume ends 7% smaller than in the measured structure from which it began. The calculation leaves out thermal and zero-point expansion.", "The ground state's band edges weren't searched for again with spin–orbit coupling, so its gap with that may be too wide.", "In our tests on crystals of molecules, so narrow a gap in r²SCAN+rVV10 was typically 25 to 40% narrower than HSE06's."]}, "run_times": {"this_property": ["Our DFT code, r²SCAN+rVV10 single point with Bader charges (70 atoms, 60 k-points): 25 s on 16 vCPUs (AMD EPYC)."]}}